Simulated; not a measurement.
{"formula": "C2H4O6P2Sn2", "space_group": "P2_1/c", "property": "spin–orbit splittings at the band edges", "method": {"name": "r²SCAN with spin–orbit coupling", "program": "dft", "known_error": "In our tests on 11 semiconductors with no atom heavier than tellurium, r²SCAN's split-off energies were typically 5% under the measured ones (in Carrier and Wei, arXiv:cond-mat/0403409), while its gaps are usually too narrow, and its spin splittings have had only one test against measurement (Sakano et al., arXiv:1205.3005)."}, "notes": ["The bands, and so the gap, were made self-consistent with spin–orbit coupling, with no atom moved.", "The crystal has an inversion, which with time reversal keeps every level twofold, so no band's spins are split.", "Coordinates of k are in the reciprocal axes of the conventional cell.", "The remaining notes are on the crystal's structure and ground state.", "The gap in r²SCAN+rVV10 is typically 20 to 30% too narrow, by our tests."], "structure": {"cell": {"a": 4.614, "b": 13.357, "c": 6.411, "beta": 99.71}, "sites": [["Sn", "4e", 0.1124, 0.1537, 0.0206], ["H", "4e", 0.1988, 0.5126, 0.8564], ["H", "4e", 0.4719, 0.0725, 0.683], ["C", "4e", 0.4104, 0.5415, 0.9372], ["P", "4e", 0.3242, 0.6435, 0.1], ["O", "4e", 0.1157, 0.7114, 0.9512], ["O", "4e", 0.1873, 0.5972, 0.2789], ["O", "4e", 0.3898, 0.2005, 0.3096]], "relaxed_in": "r²SCAN+rVV10", "starting_structure": "a measured one from the Crystallography Open Database"}, "values": {"r²SCAN_gap_without_the_coupling_eV": 4.06, "r²SCAN_gap_with_the_coupling_eV": 4.04, "valence_top_at": "near k = (0.08, 0, 0.29)", "conduction_bottom_at": "near k = (0.5, 0.25, 0)", "valence_spin_splitting_meV": 0, "valence_spin_splitting_coefficient_α_eV_Å": 0, "conduction_spin_splitting_meV": 0, "conduction_spin_splitting_coefficient_α_eV_Å": 0}, "ground_state": {"method": "r²SCAN+rVV10", "program": "dft", "energy_above_hull_meV_per_atom": 9, "magnetic_order": "none"}, "notes_on_the_results": {"notes": ["Without the coupling, neither edge is a threefold level that lies clear of the other bands, so no split-off energy is given."]}, "run_times": {"this_property": ["r²SCAN single point (32 atoms, 24 k-points): 19 s on 4 vCPUs (AMD EPYC).", "r²SCAN single point (32 atoms, 96 k-points): 17 s on 16 vCPUs (AMD EPYC).", "r²SCAN single point with band energies, 4 runs (32 atoms, 24 k-points): from 9 s (bands at 10 k-points) to 16 s (bands at 78 k-points) on 16 vCPUs (AMD EPYC), summing to 46 s.", "r²SCAN+SOC single point with band energies (32 atoms, 24 k-points, with a search for the band edges over many further k-points): 31 s on 16 vCPUs (AMD EPYC).", "Together these used 26 vCPU-minutes."]}}